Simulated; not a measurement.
{"fragment": "SiBr3CH3", "formula": "SiCH3Br3", "face": "ScSi(010)", "about": "Part of a network of reactions for the thermal atomic layer deposition of ScSi on itself. The slab was cut from the crystal at rev-vdW-DF2's lattice (a = 3.975, b = 9.870, c = 3.658 Å), and is 7.6 Å thick, with its lowest 50% of atoms held and Sc and Si outermost. In rev-vdW-DF2 it had the lowest surface energy of 26 endings of 9 low-index faces that aren't polar, each in its smallest cell, at chemical potentials midway between those of the film's equilibria with its two neighbouring solids. In rev-vdW-DF2's tests of this slab with Cl, CO and an adatom, a finer k-mesh than the energies' moved an energy of adsorption by up to 0.01 eV (0.6%), a wider cell (where the site was the same) by 0.007 eV (0.3%), and more held layers by 0.02 eV (1.1%), where the percentages are of those energies' mean size. Its low work function can bring the program's warning of density in the vacuum, but 7.5 Å more vacuum moved the energies of HN(CH₃)₂, CH₃ and Br by at most 0.001 eV (0.1% of their binding).", "method": "Plane-wave PAW DFT. rev-vdW-DF2 made the structures and vibrations, from starts that learned potentials proposed, and r²SCAN+rVV10, optB88-vdW and RPBE are single points on those structures. optB88-vdW is close kin to rev-vdW-DF2, so their agreement shows little, and RPBE has no dispersion, so it binds large fragments too weakly. A star marks what is adsorbed. Each fragment is alone in its cell on a clean face, where a film that grows is crowded and rough. Energies are electronic, with no zero-point energy unless they say so. The slab is Sc32Si32, with its lowest 32 atoms held, in a cell of 1.16 nm² by 27.5 Å, with a dipole correction. Its k-mesh is 2×2 shifted for structures and 3×3 for energies, which are extrapolated from a Gaussian smearing of 0.2 eV. Each energy had a search for lower electronic states. rev-vdW-DF2's also tested for a magnet, and the other methods have spin only where it found one. Free molecules and solids were relaxed in rev-vdW-DF2 too, in cells and meshes of their own, and each method has one cutoff for them and the slab. Atoms count as bonded within 1.22 times the sum of their covalent radii plus 0.1 Å, and hollows of different stacking aren't told apart. Wavenumbers are with the slab held still, so by the reduced mass the stretch of a bond to one of its atoms is too low, by up to about half where that atom is much the lighter.", "search": "The learned potential PET-MAD relaxed 112 starts, which were made by bringing the free molecule down onto the face, so a form that lies behind a barrier isn't among them. It then tried 96 changes to the lowest. Another learned potential relaxed 144 more starts. DFT relaxed 5 of the proposed structures.", "known_errors": ["Against 9 binding energies of H, O and small molecules on Ru, Rh and Ir, derived from measurements, the mean absolute error was 0.33 eV (29% of the mean size) in rev-vdW-DF2, 0.49 (43%) in r²SCAN+rVV10, 0.33 (29%) in optB88-vdW and 0.29 (25%) in RPBE. In rev-vdW-DF2, all of them were too strong. RPBE's error is mostly that of NH₃ and two alkanes, which it binds too weakly or not at all. In rev-vdW-DF2, 7 differences between them of over 0.2 eV (0.61 on average) were 25% off, and 100% had the right sign. So rev-vdW-DF2 missed our pass mark (0.2 eV and 25%, with differences under 50% off and 85% right in sign). Trends between faces are barely tested. No measured case had a halogen, a precursor or a large ligand, or was on Mo or a compound.", "A random 75 early fragments were searched again, about three times as hard and from another seed. In rev-vdW-DF2 that found a state over 0.1 eV lower (3% of a mean formation energy) in 6 of them, by at most 0.8 eV. The larger ones among them had had about 50 to 65 starts on PET-MAD, where later ones have 112."], "first_starts_that_became_something_else_on_PET-MAD": {"SiCH3* + 3 Br*": 10, "SiBr2CH3* + Br*": 10}, "outcome": "No minimum was found in which it stays whole. In rev-vdW-DF2 the lowest of its starts relaxed to SiCH3* + 3 Br*.", "run_times": ["a search for a fragment's poses with the learned potential PET-MAD (72 atoms): 803 s on 16 vCPUs (Intel Xeon).", "relaxations with a learned potential, and not DFT (72 atoms): 25 s on one shared H100.", "rev-vdW-DF2 relaxation of a slab, 6 runs (64 to 72 atoms): 66 to 639 s each on 16 vCPUs (AMD EPYC, Intel Xeon).", "rev-vdW-DF2 single point on a slab, with a search for lower electronic states, 2 runs (64 atoms): 44 to 457 s each on 16 vCPUs (Intel Xeon).", "r²SCAN+rVV10 single point on a slab, with a search for lower electronic states (64 atoms): 309 s on 16 vCPUs (Intel Xeon).", "optB88-vdW single point on a slab, with a search for lower electronic states (64 atoms): 57 s on 16 vCPUs (Intel Xeon).", "RPBE single point on a slab, with a search for lower electronic states (64 atoms): 38 s on 16 vCPUs (AMD EPYC)."]}